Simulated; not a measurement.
{"formula": "MgPa2O6", "space_group": "Pnnm", "property": "band gap", "method": {"name": "HSE06, without phonons or spin–orbit coupling, but for the values that name the coupling", "program": "dft", "known_error": "In our three tests on gaps that end in an empty f level, HSE06 without spin–orbit coupling lay 0 to 1.1 eV above the measured optical gap."}, "notes": ["The change that spin–orbit coupling makes to the gap is from HSE06 made self-consistent with it.", "Coordinates of k are in the reciprocal axes of the conventional cell.", "The remaining notes are on the crystal's structure and ground state.", "Few compounds of Pa have been made, so a missing competing phase is likelier than usual."], "caution": "The crystal's structure or ground state is in some doubt; see the notes after the results.", "values": {"band_gap_eV": 4.71, "gap_type": "direct", "valence_top_at": "Γ", "conduction_bottom_at": "Γ", "least_direct_gap_eV": 4.71, "band_gap_with_spin_orbit_eV": 4.43, "least_direct_gap_with_spin_orbit_eV": 4.43}, "structure": {"cell": {"a": 5.289, "b": 5.574, "c": 9.145}, "sites": [["Mg", "2a", 0, 0, 0], ["Pa", "4f", 0, 0.5, 0.1923], ["O", "4g", 0.1724, 0.3316, 0], ["O", "8h", 0.2181, 0.8368, 0.1687]], "relaxed_in": "r²SCAN", "starting_structure": "a calculated one from the Alexandria database"}, "ground_state": {"method": "r²SCAN", "program": "dft", "energy_above_hull_meV_per_atom": 78, "band_gap_eV": 3.21, "band_gap_with_spin_orbit_eV": 2.97, "magnetic_order": "none"}, "notes_on_the_results": {"notes": ["The conduction bands are as low at the zone-boundary point k = (0.5, 0, 0), to within 0.01 eV.", "The remaining notes are on the crystal's structure and ground state.", "The crystal lies 78 meV per atom above another structure of this formula, one from our own calculations in space group C2/c."]}, "run_times": {"this_property": ["HSE06 single point with band energies, 2 runs (18 atoms, 18 k-points): 53 s (bands at 2 k-points) and 2.7 min (bands at 9 k-points) on 16 vCPUs (Intel Xeon).", "HSE06+SOC single point with band energies (18 atoms, 18 k-points, bands at 2 k-points): 8.8 min on 16 vCPUs (Intel Xeon).", "Together these used 3.3 vCPU-hours."]}}